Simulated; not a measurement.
{"formula": "NiSe2", "space_group": "Pa-3", "property": "relaxed structure and ground state", "method": {"name": "RPBE", "program": "dft", "in_general": "The crystal is relaxed with density functional theory in a plane-wave PAW code, using RPBE, a GGA functional, with spin. DFT starts from a learned potential's guess (PET-MAD or PET-OMat) where that lies near the starting structure, and from the starting structure too where the guess goes far. A few collinear magnetic orders are tried wherever a moment survives, and the relaxation keeps the starting symmetry unless such an order lowers it. All this is at 0 K, for perfectly ordered crystals, without zero-point energy, spin–orbit coupling, a Hubbard U or long-range dispersion forces.", "caveats": ["The ground state's runs didn't search the filling of the open d or f shell, so a state of lower energy, perhaps with a gap, may have been missed."]}, "structure": {"cell": {"a": 6.026}, "sites": [["Ni", "4a", 0, 0, 0], ["Se", "8c", 0.3811, 0.3811, 0.3811]], "relaxed_in": "RPBE", "starting_structure": "a measured one from the Crystallography Open Database", "before_relaxation": {"space_group": "Pa-3", "cell": {"a": 5.961}, "sites": [["Ni", "4a", 0, 0, 0], ["Se", "8c", 0.38, 0.38, 0.38]]}}, "values": {"volume_Å3_per_atom": 18.23, "density_g_per_cm3": 6.58, "formation_energy_eV_per_atom": -0.118, "band_gap_eV": 0.0, "magnetic_order": "antiferromagnetic", "net_spin_moment_μB_per_formula_unit": 0.0, "largest_atomic_spin_moment_μB": 0.37}, "measured": ["Measured at an unlisted temperature: a = 5.961 Å (Adachi et al., Journal of the Physical Society of Japan 26, 631, 1969; COD 1537617). The relaxed volume is 3.3% larger. In the measured cell, the relaxed fractional coordinates put every atom within 0.02 Å of its measured place."], "notes_on_the_results": {"notes": ["Relaxed NiSe₂: space group Pa-3, 12 atoms in the primitive cell, 18.23 Å³ per atom, 6.58 g/cm³", "Neighbours: Ni has 6 Se at 2.51 Å [NiSe₆ octahedron, angles 85 to 95°]. Se has 1 Se at 2.48 Å and 3 Ni at 2.51 Å.", "Formation energy: −0.118 eV per atom, from ferromagnetic fcc Ni (space group Fm-3m) and trigonal Se (space group P3_121).", "Magnetism: undecided, since the lowest states are too close to rank with confidence. The results here are for one of them, which is antiferromagnetic, with no net moment. Spins are opposed in 2/3 of the Ni–Ni pairs at 4.26 Å and in none at 6.03 Å. The spins form alternating (100) layers, 3.0 Å apart. The moments within atomic spheres, whose radii are about 0.4 of each atom's shortest bond and so grow with it, are Ni ±0.37 μB. A first search missed these moments, which only some starts reach. DFT often gives such a metal moments that the real one lacks, so these may not be real.", "This is the lowest state found from nine collinear starts. With each relaxed and with the full k-points, this state lies 0.4 meV per Ni below the state whose large Ni spins are parallel.", "This order strains the crystal by up to 0.4%, which is averaged out in the structure above.", "Band gap (RPBE): none, so it is a metal. The density of states at the Fermi level, averaged over about 0.1 eV, is 0.62 per eV per atom."]}, "run_times": {"this_calculation": ["RPBE single point, 8 runs (12 atoms): from 6 s (256 k-points, light settings) to 42 s (250 k-points, spin-polarised, light settings) on 4 vCPUs, summing to 2.5 min.", "RPBE single point, 7 runs (spin-polarised): from 19 s (12 atoms, 432 k-points) to 3.5 min (24 atoms, 128 k-points, light settings) on 16 vCPUs, summing to 8.5 min.", "RPBE relaxation (12 atoms, 250 k-points, 7 steps): 96 s on 4 vCPUs (Intel Xeon).", "RPBE relaxation, 3 runs (12 atoms, 432 k-points): from 24 s (6 steps) to 9.7 min (spin-polarised, 7 steps) on 16 vCPUs, summing to 13 min.", "RPBE single point with band energies (12 atoms, 432 k-points, bands at 281 k-points, spin-polarised): 92 s on 16 vCPUs (Intel Xeon).", "Together these used 6.5 vCPU-hours."]}}